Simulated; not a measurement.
{"formula": "Hf3O3N2", "space_group": "Cm", "property": "Seebeck coefficient against doping and temperature", "of": {"carriers": "holes"}, "method": {"name": "Boltzmann equation at a constant relaxation time, on r²SCAN's bands with spin–orbit coupling", "program": "The DFT code and BoltzTraP2 26.3.1", "known_error": "In our only tests with gaps over 1 eV in r²SCAN, on three oxides and TiCoSb, whose gaps reach 2.2 eV, it fell short of all 14 measured coefficients, typically by a third. Our checks add no k-points between the lines that a note describes, so a value can occasionally be off by several times what they show, above all where many bands cross near an edge, as in a supercell."}, "notes": ["Each mass is that of one parabolic band with as many holes and the same conductivity or Seebeck coefficient.", "While one sign of carrier conducts, the coefficient depends on how the relaxation time changes with energy, and not on its length. The second set of values has scattering in proportion to the density of states, which in doped crystals missed measurements by more, nearly always falling short, and sometimes had the wrong sign.", "Doping only moves the Fermi level in the static crystal's bands, which is crude at 10²¹ per cm³. Phonon drag and polarons are left out, and whether the crystal can be so doped or so heated isn't calculated.", "The remaining notes are on the crystal's structure and ground state.", "The gap in r²SCAN is typically 20 to 30% too narrow, by our tests."], "caution": "Some of these results are doubtful; see the notes after them.", "structure": {"cell": {"a": 10.465, "b": 4.037, "c": 10.541, "beta": 90.37}, "sites": [["Hf", "2a", 0, 0, 0], ["Hf", "2a", 0.0023, 0, 0.378], ["Hf", "2a", 0.0527, 0, 0.6809], ["Hf", "2a", 0.6686, 0, 0.1891], ["Hf", "2a", 0.7135, 0, 0.5004], ["Hf", "2a", 0.7164, 0, 0.8716], ["O", "2a", 0.1076, 0, 0.1846], ["O", "2a", 0.1689, 0, 0.866], ["O", "2a", 0.8147, 0, 0.3211], ["O", "2a", 0.8191, 0, 0.0563], ["O", "2a", 0.9043, 0, 0.5531], ["O", "2a", 0.9083, 0, 0.8248], ["N", "2a", 0.1591, 0, 0.5114], ["N", "2a", 0.5565, 0, 0.3553], ["N", "2a", 0.5621, 0, 0.0102], ["N", "2a", 0.6225, 0, 0.6931]], "relaxed_in": "r²SCAN", "starting_structure": "a calculated one from the Alexandria database"}, "values": {"net_doping_per_cm3": [1e+18, 1e+19, 1e+20, 1e+21], "seebeck_coefficient_microvolt_per_K": {"300 K": [661, 464, 273, 110], "600 K": [754, 556, 359, 171], "900 K": [798, 600, 402, 208]}, "seebeck_coefficient_with_scattering_by_density_of_states_microvolt_per_K": {"300 K": [573, 376, 190, 64], "600 K": [691, 493, 298, 129], "900 K": [762, 564, 368, 187]}, "seebeck_coefficient_by_axis_microvolt_per_K": {"best conducting": {"300 K": [668, 470, 279, 110], "600 K": [755, 556, 359, 168], "900 K": [797, 599, 401, 206]}, "second": {"300 K": [612, 415, 225, 102], "600 K": [756, 558, 364, 203], "900 K": [819, 621, 424, 234]}, "third": {"300 K": [626, 428, 240, 114], "600 K": [750, 552, 356, 168], "900 K": [790, 591, 394, 200]}}, "conductivity_over_relaxation_time_1e18_per_ohm_m_s": {"300 K": [0.017, 0.17, 1.6, 14], "600 K": [0.013, 0.13, 1.3, 12], "900 K": [0.011, 0.11, 1.1, 9.9]}, "conductivity_over_relaxation_time_by_axis_1e18_per_ohm_m_s": {"best conducting": {"300 K": [0.044, 0.43, 4.3, 39], "600 K": [0.035, 0.35, 3.5, 31], "900 K": [0.029, 0.29, 2.9, 27]}, "second": {"300 K": [0.0045, 0.044, 0.4, 2.3], "600 K": [0.0028, 0.028, 0.27, 2.4], "900 K": [0.0025, 0.025, 0.24, 2.4]}, "third": {"300 K": [0.0018, 0.018, 0.17, 1.1], "600 K": [0.0013, 0.012, 0.12, 1.0], "900 K": [0.001, 0.01, 0.099, 0.89]}}, "fermi_level_below_the_valence_band_top_eV": {"300 K": [-0.13, -0.07, 0.0, 0.08], "600 K": [-0.33, -0.21, -0.09, 0.05], "900 K": [-0.55, -0.37, -0.19, 0.01]}, "conductivity_mass_in_electron_masses": {"300 K": [1.7, 1.7, 1.7, 2.0], "600 K": [2.2, 2.2, 2.2, 2.4], "900 K": [2.6, 2.6, 2.6, 2.8]}, "seebeck_mass_in_electron_masses": {"300 K": [3.7, 3.7, 3.8, 4.0], "600 K": [3.8, 3.8, 3.8, 3.7], "900 K": [3.5, 3.5, 3.5, 3.4]}, "highest_power_factor_over_relaxation_time_1e10_W_per_m_K2_s": {"300 K": 18, "600 K": 34, "900 K": 43}, "doping_at_that_power_factor_per_cm3": {"300 K": 6e+20, "600 K": 1e+21, "900 K": 1e+21}, "seebeck_coefficient_at_that_power_factor_microvolt_per_K": {"300 K": 145, "600 K": 174, "900 K": 208}, "gap_of_these_bands_eV": 3.55}, "ground_state": {"method": "r²SCAN", "program": "dft", "energy_above_hull_meV_per_atom": 20, "magnetic_order": "none"}, "notes_on_the_results": {"notes": ["The bands have a gap of 3.55 eV, against a gap of 3.59 eV without spin–orbit coupling.", "Within 0.3 eV of their top, the valence bands have maxima at a point near k = (0, 0.19, 0.5) (2 valleys, with one spin), at a point near k = (0, 0.19, 0.5) (2 valleys, with one spin, 0.08 eV lower), at Γ (one valley, with one spin, 0.13 eV lower), at a point near k = (0.21, 0.23, −0.42) (2 valleys, with one spin, 0.17 eV lower) and further off at other points. Here k is in the reciprocal axes of the conventional cell. Valleys with a barrier of under 15 meV between them count as one. Where the coupling parts the spins, a valley that is named for a point may lie beside it. Where two bands cross, the interpolation can make the crossing look like a valley.", "The sums count the calculated bands' states within 1.2 eV of the band edges, with BoltzTraP2's limit on the Fermi function's argument (fd._FD_XMAX) set to 60. For the second set, our script finds the mean squared velocity at each energy in bins of 0.005 meV, on up to eight randomly shifted k-meshes.", "BoltzTraP2 interpolated the bands from 704 k-points that symmetry leaves distinct, and misses further points near the edges by about 1 meV. The crystal's lattice planes lie up to 10.5 Å apart, so each k-point near a band edge was put on a line of 12 across the zone, at right angles to those planes. As a check, the sums were repeated with lines of half as many, and with a Fourier series that is smoother from one line to the next, each time with other random shifts. That changes the given tables of Seebeck coefficients and conductivities by 2% or less, with a coefficient's size taken as at least 86 μV/K and at most 500.", "The values without an axis are for grains of all orientations side by side. In so low a symmetry the axes are the conductivity's principal ones, which are found anew at each doping and temperature. It can conduct under 5% as well along the third as it does at best, so the coefficient there is of little use.", "The highest power factor is sought among the dopings of 10¹⁷ to 10²¹ per cm³ that give the coefficient the carriers' own sign, and leave the Fermi level within 0.5 eV of the gap. At 900 K it is still rising at one of those limits.", "The remaining notes are on the crystal's structure and ground state.", "The crystal lies 20 meV per atom above another structure of this formula, one from our own calculations in space group Cmc2_1."]}, "run_times": {"this_property": ["r²SCAN+SOC single point with band energies, 7 runs (16 atoms, 48 k-points): from 64 s (bands at 53 k-points) to 5.9 min (bands at 135 k-points) on 16 vCPUs, summing to 17 min.", "BoltzTraP2, band interpolation and Boltzmann transport, 3 runs (16 atoms, 20 bands): from 27 s (443 irreducible k-points) to 39 s (704 irreducible k-points) on 4 vCPUs (AMD EPYC), summing to 95 s.", "BoltzTraP2, band interpolation and search for valleys (16 atoms, 20 bands, 304 irreducible k-points): 4 s on 4 vCPUs (AMD EPYC).", "Together these used 4.6 vCPU-hours."]}}